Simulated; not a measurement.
{"formula": "HoAu3", "space_group": "Pmmn", "property": "relaxed structure and ground state", "method": {"name": "r²SCAN", "program": "VASP 6.6.1", "in_general": "The crystal is relaxed with density functional theory in VASP, a plane-wave PAW code, using r²SCAN, a meta-GGA functional, with spin. DFT starts from a learned potential's guess (PET-MAD or PET-OMat) where that lies near the starting structure, and from the starting structure too where the guess goes far. A few collinear magnetic orders are tried wherever a moment survives, and the relaxation keeps the starting symmetry unless such an order lowers it. All this is at 0 K, for perfectly ordered crystals, without zero-point energy, spin–orbit coupling, a Hubbard U or long-range dispersion forces. VASP gives the energies, forces and stresses, and our own optimiser moves the atoms and the cell, with the stress corrected for the finite cutoff.", "caveats": ["Holding 4f in the core leaves false steps in formation energy. Beyond La's own error against measurement, our sesquioxides in plain r²SCAN are bound too weakly by 0.4 eV for each Pr, 0.2 for Nd and 0.1 for Sm, Gd or Lu, and too strongly by 0.1 for Tb to Er and 0.25 for Tm.", "The steps are smaller in halides and alloys. The energy above competing phases mostly cancels these steps. A frozen 4f shell overstates the lanthanides' contraction. In our r²SCAN tests against measured cells, insulators' volumes were typically 2% too large with Pr or Nd and 1 to 2% too small with Dy to Tm, against 0.5% too large with Y, La or Lu.", "Our PAW files hold the 4f electrons of Ho in the core, as those of a trivalent ion, so its 4f moments and levels are left out unless a method treats that shell by name."]}, "notes": ["Ho is calculated as trivalent, with its 4f electrons held in the core, so their moment and levels are left out.", "Holding 4f in the core leaves false steps in formation energy. Beyond La's own error against measurement, our sesquioxides in plain r²SCAN are bound too weakly by 0.4 eV for each Pr, 0.2 for Nd and 0.1 for Sm, Gd or Lu, and too strongly by 0.1 for Tb to Er and 0.25 for Tm. The steps are smaller in halides and alloys. The energy above competing phases mostly cancels these steps. A frozen 4f shell overstates the lanthanides' contraction. In our r²SCAN tests against measured cells, insulators' volumes were typically 2% too large with Pr or Nd and 1 to 2% too small with Dy to Tm, against 0.5% too large with Y, La or Lu."], "values": {"volume_Å3_per_atom": 19.52, "density_g_per_cm3": 16.07, "band_gap_eV": 0.0, "magnetic_order_without_4f_moments": "none"}, "structure": {"origin_choice": 2, "cell": {"a": 5.001, "b": 6.136, "c": 5.089}, "sites": [["Ho", "2a", 0.25, 0.25, 0.1562], ["Au", "2b", 0.25, 0.75, 0.1656], ["Au", "4e", 0.25, -0.0071, 0.6615]], "relaxed_in": "r²SCAN", "starting_structure": "a measured one from the Crystallography Open Database", "before_relaxation": {"space_group": "Pmmn", "origin_choice": 2, "cell": {"a": 4.966, "b": 6.06, "c": 5.086}, "sites": [["Ho", "2a", 0.25, 0.25, 0.155], ["Au", "2b", 0.25, 0.75, 0.155], ["Au", "4e", 0.25, 0, 0.655]]}}, "measured": ["Measured at an unlisted temperature: a = 4.966 Å, b = 6.060 Å and c = 5.086 Å (McMasters et al., Journal of the Less Common Metals, 1971; COD 1510499). The relaxed volume is 2.0% larger. In the measured cell, the relaxed fractional coordinates put every atom within 0.06 Å of its measured place."], "notes_on_the_results": {"notes": ["Relaxed HoAu₃: space group Pmmn, 8 atoms in the primitive cell, 19.52 Å³ per atom, 16.07 g/cm³", "Neighbours: Ho has 12 Au at 2.97 to 3.07 Å [anticuboctahedron]. Au1 has 8 Au (2 at 2.93, 2 at 2.97 and 4 at 3.08 Å) and 4 Ho (2 at 2.99 and 2 at 3.07 Å) [anticuboctahedron]. Au2 has 8 Au at 2.93 to 3.16 Å and 4 Ho (1 at 2.97, 1 at 3.02 and 2 at 3.06 Å) [anticuboctahedron].", "Formation energy: −0.781 eV per atom, from hcp Ho (space group P6_3/mmc; taken without spin, though weak 5d moments would lower it by about 20 meV per atom) and fcc Au (space group Fm-3m).", "Magnetism: no moments. No lower state came from starting with parallel spins. Ho's 4f moment is left out, since its 4f electrons are held in the core.", "Band gap (r²SCAN): none, so it is a metal. The density of states at the Fermi level, averaged over about 0.1 eV, is 0.32 per eV per atom."]}, "run_times": {"this_calculation": ["VASP, r²SCAN single point, 3 runs (8 atoms, light settings): from 2.0 min (36 k-points, spin-polarised) to 4.7 min (150 k-points, spin-polarised) on 4 vCPUs (AMD EPYC), summing to 8.8 min.", "VASP, r²SCAN single point (8 atoms, 300 k-points): 2.4 min on 16 vCPUs (AMD EPYC).", "The learned potential PET-OMat, finite-difference Hessian to precondition DFT's relaxation, 2 runs (8 atoms): 8 to 10 s each on 4 vCPUs (AMD EPYC).", "VASP, r²SCAN relaxation, 2 runs (8 atoms): 3.2 min (300 k-points, 2 steps) and 3.4 min (120 k-points, 3 steps) on 16 vCPUs.", "VASP, r²SCAN single point with band energies (8 atoms, 300 k-points, bands at 148 k-points): 3.5 min on 16 vCPUs (AMD EPYC).", "Together these used 3.9 vCPU-hours."]}}